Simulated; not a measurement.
{"formula": "Ta4PtSi", "space_group": "P4/mcc", "property": "Bader charges", "method": {"name": "r²SCAN, with Bader's analysis of the density", "program": "our DFT code", "known_error": "In our tests on over 100 crystals, our DFT code's and VASP's mean charges of an element differed by 0.01 e in the median, and by about 0.3 e at most, in perchlorates, where our DFT code's match a calculation with all the electrons."}, "notes": ["A Bader charge is not an oxidation state: in a salt it's usually smaller, and in an alloy it also counts how the atoms share the space.", "Our own script averages the atoms' charges, and gives any maximum of the density on a bond between two like atoms of a non-metal or metalloid to those atoms.", "Electrons between the atoms, as in an electride, count as an atom's unless the density has a maximum there.", "The values leave out spin–orbit coupling."], "values": {"mean_charges_e": {"Ta": 0.8, "Pt": -1.76, "Si": -1.42}, "mean_basin_volumes_Å3": {"Ta": 16.1, "Pt": 19.7, "Si": 16.6}}, "structure": {"cell": {"a": 6.297, "c": 5.089}, "sites": [["Ta", "8m", 0.1635, 0.3467, 0], ["Pt", "2a", 0, 0, 0.25], ["Si", "2c", 0.5, 0.5, 0.25]], "relaxed_in": "r²SCAN", "starting_structure": "a calculated one from the Alexandria database"}, "ground_state": {"method": "r²SCAN", "program": "our DFT code", "energy_above_hull_meV_per_atom": 64, "magnetic_order": "none"}, "run_times": {"this_property": ["Our DFT code, r²SCAN single point with Bader charges (12 atoms, 432 k-points): 60 s on 4 vCPUs (AMD EPYC)."]}}